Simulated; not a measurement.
{"formula": "Tl3NdSm2S6", "space_group": "C2/m", "property": "refractive index and optical absorption", "method": {"name": "r²SCAN+rVV10 by independent particles, moved to HSE06's gap, without excitons, local fields, phonons or spin–orbit coupling", "program": "our DFT code", "known_error": "We have no test with 4f electrons held in the core, and in our tests on 54 other crystals with direct gaps over 1.2 eV, it missed the refractive index measured below the gap by 3% on average."}, "notes": ["If p, d or f levels of Tl form a band edge, spin–orbit coupling mixes them, which can brighten a weak or forbidden transition, though not one that parity forbids, and can shrink the spread between polarisations. The 4f electrons of Nd and Sm are held in the core, so every transition from or to them is missing, and the real crystal can absorb light below these onsets.", "The onsets share the error of HSE06's gap. In our tests on six semiconductors with 4f electrons in the core, HSE06's gap was narrower than the measured one, mostly an edge of absorption, by 0.35 eV on average and by up to 0.6.", "Coordinates of k are in the reciprocal axes of the conventional cell.", "The remaining notes are on the crystal's structure and ground state.", "Nd and Sm are calculated as trivalent, with their 4f electrons held in the core, so those moments and levels are left out. Their PAW files are pslibrary's, regenerated with an added f projector that was set by agreement with VASP.", "Sm's empty 4f level may really lie below the conduction band, and narrow the gap.", "The gap in r²SCAN+rVV10 is typically 20 to 30% too narrow, by our tests.", "The ground state's values with spin–orbit coupling are our DFT code's without it, plus the changes that VASP finds in r²SCAN, since our DFT code can't add it with our PAW files that hold 4f electrons in the core."], "caution": "Some of these results are doubtful; see the notes after them.", "structure": {"cell": {"a": 7.106, "b": 12.309, "c": 7.805, "beta": 107.66}, "sites": [["Tl", "2a", 0, 0, 0], ["Tl", "4g", 0, 0.3339, 0], ["Nd", "2d", 0, 0.5, 0.5], ["Sm", "4h", 0, 0.1668, 0.5], ["S", "4i", 0.2314, 0, 0.7048], ["S", "8j", 0.2372, 0.3315, 0.7059]], "relaxed_in": "r²SCAN+rVV10", "starting_structure": "a calculated one from the Alexandria database"}, "values": {"refractive_index_at_long_wavelengths": 2.59, "electronic_permittivity": 6.7, "refractive_index_at_589_nm": 2.78, "refractive_index_at_589_nm_by_polarisation": {"along b": 2.76, "along a": 2.76, "perpendicular to the ab plane": 2.81}, "birefringence_at_long_wavelengths": 0.04, "birefringence_at_589_nm": 0.052, "abbe_number": null, "onset_of_direct_absorption_at_1_per_μm_eV": 2.99, "onset_above_band_gap_eV": 0.82, "onset_of_direct_absorption_at_10_per_μm_eV": 3.77, "direct_absorption_at_589_nm_per_μm": 0, "efficiency_of_an_ideal_solar_cell_0.5_μm_thick_by_direct_absorption_percent": 3.2}, "ground_state": {"method": "r²SCAN+rVV10", "program": "our DFT code", "energy_above_hull_meV_per_atom": 0, "magnetic_order_without_4f_moments": "none"}, "notes_on_the_results": {"notes": ["Every transition is moved up by 0.40 eV, which makes the least direct gap 2.70 eV, as in HSE06. The band gap in HSE06 is 2.18 eV, and without phonons nothing is absorbed between the two.", "The transition across r²SCAN+rVV10's least direct gap, at the zone-boundary point k = (0, 0, 0.5), is weak: its Kane energy 2|p|²/m is 0.02 eV, as a mean over polarisations. The first transition at that point whose mean Kane energy is 1 eV or more lies 1.47 eV higher.", "Some polarisation reaches 1 per μm at 2.96 eV, and at 3.14 eV all of them do, a spread of 0.18 eV. The first polarisation lies perpendicular to the ab plane and the last along a, 88° apart.", "Up to 10 eV, the mean ε₂, smoothed by 0.1 eV, has peaks of 13 at 4.4 eV, 14 at 5.1 eV and 3.4 at 8.2 eV.", "The mean index rises by 0.1671 from 656 to 486 nm, for an Abbe number of 10.7, which doesn't count, since the crystal absorbs at or near those wavelengths.", "Sunlight (AM1.5G) offers 11.1 mA/cm² above the band gap of 2.18 eV, of which a film 500 nm thick on a mirror, with no reflection at its front, absorbs 1.9 by direct transitions. With only the radiative loss of a perfect absorber with that gap, a film's efficiency would be 3.2%. With so indirect a gap a real film also absorbs with a phonon's help, as silicon does, and could be far more efficient.", "Spin–orbit coupling, which is left out, narrows the least direct gap by an estimated 0.17 eV, and may move the onsets by as much."]}, "run_times": {"this_property": ["Our DFT code, HSE06 single point with band energies (12 atoms, 30 k-points, bands at 7 k-points): 1.8 min on 16 vCPUs (AMD EPYC).", "Our DFT code, r²SCAN+rVV10 single point with independent-particle optics (12 atoms, 60 k-points, 30-point k-mesh for the optics, 128 bands, k·p interpolation between the k-points): 2.8 min on 4 vCPUs (Intel Xeon).", "Our DFT code, r²SCAN+rVV10 single point with independent-particle optics (12 atoms, 60 k-points, 1 k-point for the optics, 37 empty bands): 39 s on 4 vCPUs (Intel Xeon).", "Together these used 43 vCPU-minutes."]}}